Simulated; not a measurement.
{"formula": "BaGeP", "space_group": "Pmma", "property": "plasma frequency and Fermi velocity", "method": {"name": "r²SCAN+rVV10", "program": "The DFT code and BoltzTraP2 26.3.1", "known_error": "In our tests on 28 metals, its plasma frequencies missed the measured ones by 13% in the median and were mostly too high, most of all in the magnets Fe and FeSn, at 1.7 and 2.6 times the measured."}, "notes": ["BoltzTraP2 interpolated the bands from 210 irreducible k-points. The sums over the Fermi surface are at 300 K, without spin–orbit coupling. The plasma frequency is Drude's, unscreened. All electrons are taken to have one mean free path λ, which isn't calculated. Correlations that make electrons heavier are left out."], "structure": {"cell": {"a": 4.937, "b": 4.24, "c": 8.064}, "sites": [["Ba", "2e", 0.25, 0, 0.208], ["Ge", "2f", 0.25, 0.5, 0.5652], ["P", "2f", 0.25, 0.5, 0.8409]], "relaxed_in": "r²SCAN+rVV10", "starting_structure": "a calculated one from the Alexandria database"}, "values": {"plasma_frequency_eV": 3.69, "rms_fermi_velocity_1e5_m_per_s": 6.48, "resistivity_times_mean_free_path_1e-16_ohm_m2": 24.9, "lowest_plasma_frequency_eV": 2.5, "highest_plasma_frequency_eV": 4.62, "resistivity_times_mean_free_path_along_best_axis_1e-16_ohm_m2": 18.9, "resistivity_times_mean_free_path_along_worst_axis_1e-16_ohm_m2": 45.4}, "ground_state": {"method": "r²SCAN+rVV10", "program": "dft", "energy_above_hull_meV_per_atom": 123, "magnetic_order": "none"}, "notes_on_the_results": {"notes": ["The plasma frequency is 4.62 eV along a, 3.65 along b and 2.50 along c, with a root mean square of 3.69. On their own k-mesh, these sums have 0.35 states per eV and atom at the Fermi level.", "The resistivity times λ is 18.9 × 10⁻¹⁶ Ω m² along a, 22.0 along b and 45.4 along c, with a harmonic mean of 24.9."]}, "run_times": {"this_property": ["r²SCAN+rVV10 single point with band energies (6 atoms, 252 k-points, bands at 90 k-points): 18 s on 4 vCPUs (Intel Xeon).", "r²SCAN+rVV10 single point with band energies, 2 runs (6 atoms, 252 k-points): 6 s (bands at 210 k-points) and 10 s (bands at 320 k-points) on 16 vCPUs (Intel Xeon).", "BoltzTraP2, band interpolation and Boltzmann transport, 2 runs (6 atoms, 4 bands): 4 s (90 irreducible k-points) and 5 s (210 irreducible k-points) on 4 vCPUs (AMD EPYC).", "Together these used 6.1 vCPU-minutes."]}}